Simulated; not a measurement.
{"series": "on α-cristobalite SiO₂(101) with 4.9 single silanols per nm²: a precursor of Hf binds at O–H and loses Me as CH₄", "what_changes": "the rest of the precursor", "about": "These values are gathered from the members' own records, and the series may have further members that aren't given here. A pair of members is compared in the methods that have both. The methods disagree on it if two put it in opposite orders, each by more than any stated margin, and it's otherwise too close to tell if one is within that margin. Signs are counted likewise. A percentage is null where the mean size is within the margin. Agreement between methods doesn't show that they're right.", "quantities": [{"quantity": "the barrier from the lowest earlier minimum on the surface to the saddle, in eV", "methods_and_checks": ["Plane-wave PAW DFT on slabs in the DFT code, with no zero-point terms. A learned potential proposed the structures, r²SCAN+rVV10 converged them, and any other method is a single point on those. This sort of step missed our check against measurements. Against 4 measured apparent activation energies, of silanes with silica's OH and of water with Al–CH₃, with zero-point terms added, r²SCAN+rVV10 was off by 0.27 eV on average (31% of their mean size), and too low in 2. On the same structures the error was 0.26 eV (30%) in HSE06-D3(BJ), 0.28 eV (33%) in rev-vdW-DF2, 0.48 eV (56%) in RPBE. Of 5 differences over 0.3 eV between those cases, r²SCAN+rVV10 had the right sign in 3, and was off by 0.45 eV (55%) on average. One reference was measured in supercritical CO₂, and one is our slope through two measured rates. No barrier of a metal precursor, or on a nitride, was checked. As a rough test of energies, one molecule's ligand exchanges in r²SCAN+rVV10 released this share of a whole cycle's measured heat, which includes the film's condensation: 72% for Al₂O₃. RPBE has no dispersion term, so can put a state that dispersion binds, as it does a large adsorbed molecule, far too high. The methods' agreement is therefore also counted without it."], "members": [{"member": "Hf(MeCp)₂Me(OMe)", "note": "Its own record lists a doubt.", "r²SCAN+rVV10": 1.02, "HSE06-D3(BJ)": 1.1, "rev-vdW-DF2": 0.94, "RPBE": 0.94, "ωB97M-V": 1.15}, {"member": "HfCp₂Me₂", "r²SCAN+rVV10": 0.47, "HSE06-D3(BJ)": 0.51, "rev-vdW-DF2": 0.45, "RPBE": 0.76, "ωB97M-V": 0.58}], "agreement": {"margin": 0.03, "all methods but RPBE": {"on_each_member's_sign": {"agree": 2, "disagree": 0}, "on_each_pair's_order": {"agree": 1, "disagree": 0}}, "all methods": {"on_each_member's_sign": {"agree": 2, "disagree": 0}, "on_each_pair's_order": {"agree": 1, "disagree": 0}}, "HSE06-D3(BJ) against r²SCAN+rVV10": {"on_each_member's_sign": {"agree": 2, "disagree": 0}, "on_each_pair's_order": {"agree": 1, "disagree": 0}, "mean_difference": 0.06, "mean_absolute_difference_as_percent_of_the_mean_size": 8.1, "mean_absolute_difference_in_changes_between_members_as_percent_of_their_mean_size": 7.3}, "rev-vdW-DF2 against r²SCAN+rVV10": {"on_each_member's_sign": {"agree": 2, "disagree": 0}, "on_each_pair's_order": {"agree": 1, "disagree": 0}, "mean_difference": -0.05, "mean_absolute_difference_as_percent_of_the_mean_size": 6.7, "mean_absolute_difference_in_changes_between_members_as_percent_of_their_mean_size": 10.9}, "ωB97M-V against r²SCAN+rVV10": {"on_each_member's_sign": {"agree": 2, "disagree": 0}, "on_each_pair's_order": {"agree": 1, "disagree": 0}, "mean_difference": 0.12, "mean_absolute_difference_as_percent_of_the_mean_size": 16.1, "mean_absolute_difference_in_changes_between_members_as_percent_of_their_mean_size": 3.6}, "RPBE against r²SCAN+rVV10": {"on_each_member's_sign": {"agree": 2, "disagree": 0}, "on_each_pair's_order": {"agree": 1, "disagree": 0}, "mean_difference": 0.105, "mean_absolute_difference_as_percent_of_the_mean_size": 24.8, "mean_absolute_difference_in_changes_between_members_as_percent_of_their_mean_size": 67.3}}}, {"quantity": "the largest rise on the whole way from the reactants to the products, any desorption included, in eV", "methods_and_checks": ["Plane-wave PAW DFT on slabs in the DFT code, with no zero-point terms. A learned potential proposed the structures, r²SCAN+rVV10 converged them, and any other method is a single point on those. This sort of step missed our check against measurements. Against 4 measured apparent activation energies, of silanes with silica's OH and of water with Al–CH₃, with zero-point terms added, r²SCAN+rVV10 was off by 0.27 eV on average (31% of their mean size), and too low in 2. On the same structures the error was 0.26 eV (30%) in HSE06-D3(BJ), 0.28 eV (33%) in rev-vdW-DF2, 0.48 eV (56%) in RPBE. Of 5 differences over 0.3 eV between those cases, r²SCAN+rVV10 had the right sign in 3, and was off by 0.45 eV (55%) on average. One reference was measured in supercritical CO₂, and one is our slope through two measured rates. No barrier of a metal precursor, or on a nitride, was checked. As a rough test of energies, one molecule's ligand exchanges in r²SCAN+rVV10 released this share of a whole cycle's measured heat, which includes the film's condensation: 72% for Al₂O₃. RPBE has no dispersion term, so can put a state that dispersion binds, as it does a large adsorbed molecule, far too high. The methods' agreement is therefore also counted without it."], "members": [{"member": "Hf(MeCp)₂Me(OMe)", "note": "Its own record lists a doubt.", "r²SCAN+rVV10": 1.02, "HSE06-D3(BJ)": 1.1, "rev-vdW-DF2": 0.94, "RPBE": 1.21, "ωB97M-V": 1.15}, {"member": "HfCp₂Me₂", "r²SCAN+rVV10": 0.47, "HSE06-D3(BJ)": 0.51, "rev-vdW-DF2": 0.45, "RPBE": 0.95, "ωB97M-V": 0.58}], "agreement": {"margin": 0.03, "all methods but RPBE": {"on_each_member's_sign": {"agree": 2, "disagree": 0}, "on_each_pair's_order": {"agree": 1, "disagree": 0}}, "all methods": {"on_each_member's_sign": {"agree": 2, "disagree": 0}, "on_each_pair's_order": {"agree": 1, "disagree": 0}}, "HSE06-D3(BJ) against r²SCAN+rVV10": {"on_each_member's_sign": {"agree": 2, "disagree": 0}, "on_each_pair's_order": {"agree": 1, "disagree": 0}, "mean_difference": 0.06, "mean_absolute_difference_as_percent_of_the_mean_size": 8.1, "mean_absolute_difference_in_changes_between_members_as_percent_of_their_mean_size": 7.3}, "rev-vdW-DF2 against r²SCAN+rVV10": {"on_each_member's_sign": {"agree": 2, "disagree": 0}, "on_each_pair's_order": {"agree": 1, "disagree": 0}, "mean_difference": -0.05, "mean_absolute_difference_as_percent_of_the_mean_size": 6.7, "mean_absolute_difference_in_changes_between_members_as_percent_of_their_mean_size": 10.9}, "ωB97M-V against r²SCAN+rVV10": {"on_each_member's_sign": {"agree": 2, "disagree": 0}, "on_each_pair's_order": {"agree": 1, "disagree": 0}, "mean_difference": 0.12, "mean_absolute_difference_as_percent_of_the_mean_size": 16.1, "mean_absolute_difference_in_changes_between_members_as_percent_of_their_mean_size": 3.6}, "RPBE against r²SCAN+rVV10": {"on_each_member's_sign": {"agree": 2, "disagree": 0}, "on_each_pair's_order": {"agree": 1, "disagree": 0}, "mean_difference": 0.335, "mean_absolute_difference_as_percent_of_the_mean_size": 45.0, "mean_absolute_difference_in_changes_between_members_as_percent_of_their_mean_size": 52.7}}}, {"quantity": "the saddle's energy from the gas, in eV", "methods_and_checks": ["Plane-wave PAW DFT on slabs in the DFT code, with no zero-point terms. A learned potential proposed the structures, r²SCAN+rVV10 converged them, and any other method is a single point on those. This sort of step missed our check against measurements. Against 4 measured apparent activation energies, of silanes with silica's OH and of water with Al–CH₃, with zero-point terms added, r²SCAN+rVV10 was off by 0.27 eV on average (31% of their mean size), and too low in 2. On the same structures the error was 0.26 eV (30%) in HSE06-D3(BJ), 0.28 eV (33%) in rev-vdW-DF2, 0.48 eV (56%) in RPBE. Of 5 differences over 0.3 eV between those cases, r²SCAN+rVV10 had the right sign in 3, and was off by 0.45 eV (55%) on average. One reference was measured in supercritical CO₂, and one is our slope through two measured rates. No barrier of a metal precursor, or on a nitride, was checked. As a rough test of energies, one molecule's ligand exchanges in r²SCAN+rVV10 released this share of a whole cycle's measured heat, which includes the film's condensation: 72% for Al₂O₃. RPBE has no dispersion term, so can put a state that dispersion binds, as it does a large adsorbed molecule, far too high. The methods' agreement is therefore also counted without it."], "members": [{"member": "Hf(MeCp)₂Me(OMe)", "note": "Its own record lists a doubt.", "r²SCAN+rVV10": -0.18, "HSE06-D3(BJ)": -0.19, "rev-vdW-DF2": -0.1, "RPBE": 1.21, "ωB97M-V": -0.1}, {"member": "HfCp₂Me₂", "r²SCAN+rVV10": -0.4, "HSE06-D3(BJ)": -0.43, "rev-vdW-DF2": -0.28, "RPBE": 0.95, "ωB97M-V": -0.34}], "agreement": {"margin": 0.03, "all methods but RPBE": {"on_each_member's_sign": {"agree": 2, "disagree": 0}, "on_each_pair's_order": {"agree": 1, "disagree": 0}}, "all methods": {"on_each_member's_sign": {"agree": 0, "disagree": 2}, "on_each_pair's_order": {"agree": 1, "disagree": 0}}, "HSE06-D3(BJ) against r²SCAN+rVV10": {"on_each_member's_sign": {"agree": 2, "disagree": 0}, "on_each_pair's_order": {"agree": 1, "disagree": 0}, "mean_difference": -0.02, "mean_absolute_difference_as_percent_of_the_mean_size": 6.9, "mean_absolute_difference_in_changes_between_members_as_percent_of_their_mean_size": 9.1}, "rev-vdW-DF2 against r²SCAN+rVV10": {"on_each_member's_sign": {"agree": 2, "disagree": 0}, "on_each_pair's_order": {"agree": 1, "disagree": 0}, "mean_difference": 0.1, "mean_absolute_difference_as_percent_of_the_mean_size": 34.5, "mean_absolute_difference_in_changes_between_members_as_percent_of_their_mean_size": 18.2}, "ωB97M-V against r²SCAN+rVV10": {"on_each_member's_sign": {"agree": 2, "disagree": 0}, "on_each_pair's_order": {"agree": 1, "disagree": 0}, "mean_difference": 0.07, "mean_absolute_difference_as_percent_of_the_mean_size": 24.1, "mean_absolute_difference_in_changes_between_members_as_percent_of_their_mean_size": 9.1}, "RPBE against r²SCAN+rVV10": {"on_each_member's_sign": {"agree": 0, "disagree": 2}, "on_each_pair's_order": {"agree": 1, "disagree": 0}, "mean_difference": 1.37, "mean_absolute_difference_as_percent_of_the_mean_size": 472.4, "mean_absolute_difference_in_changes_between_members_as_percent_of_their_mean_size": 18.2}}}, {"quantity": "the adsorption energy, in eV", "methods_and_checks": ["Plane-wave PAW DFT on slabs in the DFT code, with no zero-point terms. A learned potential proposed the structures, r²SCAN+rVV10 converged them, and any other method is a single point on those. This sort of step missed our check against measurements. Against 4 measured apparent activation energies, of silanes with silica's OH and of water with Al–CH₃, with zero-point terms added, r²SCAN+rVV10 was off by 0.27 eV on average (31% of their mean size), and too low in 2. On the same structures the error was 0.26 eV (30%) in HSE06-D3(BJ), 0.28 eV (33%) in rev-vdW-DF2, 0.48 eV (56%) in RPBE. Of 5 differences over 0.3 eV between those cases, r²SCAN+rVV10 had the right sign in 3, and was off by 0.45 eV (55%) on average. One reference was measured in supercritical CO₂, and one is our slope through two measured rates. No barrier of a metal precursor, or on a nitride, was checked. As a rough test of energies, one molecule's ligand exchanges in r²SCAN+rVV10 released this share of a whole cycle's measured heat, which includes the film's condensation: 72% for Al₂O₃. RPBE has no dispersion term, so can put a state that dispersion binds, as it does a large adsorbed molecule, far too high. The methods' agreement is therefore also counted without it."], "members": [{"member": "Hf(MeCp)₂Me(OMe)", "note": "Its own record lists a doubt.", "r²SCAN+rVV10": -1.2, "HSE06-D3(BJ)": -1.29, "rev-vdW-DF2": -1.04, "RPBE": 0.27, "ωB97M-V": -1.25}, {"member": "HfCp₂Me₂", "r²SCAN+rVV10": -0.86, "HSE06-D3(BJ)": -0.94, "rev-vdW-DF2": -0.73, "RPBE": 0.28, "ωB97M-V": -0.92}], "agreement": {"margin": 0.03, "all methods but RPBE": {"on_each_member's_sign": {"agree": 2, "disagree": 0}, "on_each_pair's_order": {"agree": 1, "disagree": 0}}, "all methods": {"on_each_member's_sign": {"agree": 0, "disagree": 2}, "on_each_pair's_order": {"agree": 0, "disagree": 0, "too_close_to_tell": 1}}, "HSE06-D3(BJ) against r²SCAN+rVV10": {"on_each_member's_sign": {"agree": 2, "disagree": 0}, "on_each_pair's_order": {"agree": 1, "disagree": 0}, "mean_difference": -0.085, "mean_absolute_difference_as_percent_of_the_mean_size": 8.3, "mean_absolute_difference_in_changes_between_members_as_percent_of_their_mean_size": 2.9}, "rev-vdW-DF2 against r²SCAN+rVV10": {"on_each_member's_sign": {"agree": 2, "disagree": 0}, "on_each_pair's_order": {"agree": 1, "disagree": 0}, "mean_difference": 0.145, "mean_absolute_difference_as_percent_of_the_mean_size": 14.1, "mean_absolute_difference_in_changes_between_members_as_percent_of_their_mean_size": 8.8}, "ωB97M-V against r²SCAN+rVV10": {"on_each_member's_sign": {"agree": 2, "disagree": 0}, "on_each_pair's_order": {"agree": 1, "disagree": 0}, "mean_difference": -0.055, "mean_absolute_difference_as_percent_of_the_mean_size": 5.3, "mean_absolute_difference_in_changes_between_members_as_percent_of_their_mean_size": 2.9}, "RPBE against r²SCAN+rVV10": {"on_each_member's_sign": {"agree": 0, "disagree": 2}, "on_each_pair's_order": {"agree": 0, "disagree": 0, "too_close_to_tell": 1}, "mean_difference": 1.31, "mean_absolute_difference_as_percent_of_the_mean_size": 126.7, "mean_absolute_difference_in_changes_between_members_as_percent_of_their_mean_size": 97.1}}}, {"quantity": "the reaction energy, in eV", "methods_and_checks": ["Plane-wave PAW DFT on slabs in the DFT code, with no zero-point terms. A learned potential proposed the structures, r²SCAN+rVV10 converged them, and any other method is a single point on those. This sort of step missed our check against measurements. Against 4 measured apparent activation energies, of silanes with silica's OH and of water with Al–CH₃, with zero-point terms added, r²SCAN+rVV10 was off by 0.27 eV on average (31% of their mean size), and too low in 2. On the same structures the error was 0.26 eV (30%) in HSE06-D3(BJ), 0.28 eV (33%) in rev-vdW-DF2, 0.48 eV (56%) in RPBE. Of 5 differences over 0.3 eV between those cases, r²SCAN+rVV10 had the right sign in 3, and was off by 0.45 eV (55%) on average. One reference was measured in supercritical CO₂, and one is our slope through two measured rates. No barrier of a metal precursor, or on a nitride, was checked. As a rough test of energies, one molecule's ligand exchanges in r²SCAN+rVV10 released this share of a whole cycle's measured heat, which includes the film's condensation: 72% for Al₂O₃. RPBE has no dispersion term, so can put a state that dispersion binds, as it does a large adsorbed molecule, far too high. The methods' agreement is therefore also counted without it."], "members": [{"member": "Hf(MeCp)₂Me(OMe)", "note": "Its own record lists a doubt.", "r²SCAN+rVV10": -2.66, "HSE06-D3(BJ)": -2.69, "rev-vdW-DF2": -2.48, "RPBE": -1.41, "ωB97M-V": -2.7}, {"member": "HfCp₂Me₂", "r²SCAN+rVV10": -2.56, "HSE06-D3(BJ)": -2.61, "rev-vdW-DF2": -2.42, "RPBE": -1.71, "ωB97M-V": -2.58}], "agreement": {"margin": 0.03, "all methods but RPBE": {"on_each_member's_sign": {"agree": 2, "disagree": 0}, "on_each_pair's_order": {"agree": 1, "disagree": 0}}, "all methods": {"on_each_member's_sign": {"agree": 2, "disagree": 0}, "on_each_pair's_order": {"agree": 0, "disagree": 1}}, "HSE06-D3(BJ) against r²SCAN+rVV10": {"on_each_member's_sign": {"agree": 2, "disagree": 0}, "on_each_pair's_order": {"agree": 1, "disagree": 0}, "mean_difference": -0.04, "mean_absolute_difference_as_percent_of_the_mean_size": 1.5, "mean_absolute_difference_in_changes_between_members_as_percent_of_their_mean_size": 20.0}, "rev-vdW-DF2 against r²SCAN+rVV10": {"on_each_member's_sign": {"agree": 2, "disagree": 0}, "on_each_pair's_order": {"agree": 1, "disagree": 0}, "mean_difference": 0.16, "mean_absolute_difference_as_percent_of_the_mean_size": 6.1, "mean_absolute_difference_in_changes_between_members_as_percent_of_their_mean_size": 40.0}, "ωB97M-V against r²SCAN+rVV10": {"on_each_member's_sign": {"agree": 2, "disagree": 0}, "on_each_pair's_order": {"agree": 1, "disagree": 0}, "mean_difference": -0.03, "mean_absolute_difference_as_percent_of_the_mean_size": 1.1, "mean_absolute_difference_in_changes_between_members_as_percent_of_their_mean_size": 20.0}, "RPBE against r²SCAN+rVV10": {"on_each_member's_sign": {"agree": 2, "disagree": 0}, "on_each_pair's_order": {"agree": 0, "disagree": 1}, "mean_difference": 1.05, "mean_absolute_difference_as_percent_of_the_mean_size": 40.2, "mean_absolute_difference_in_changes_between_members_as_percent_of_their_mean_size": 400.0}}}]}